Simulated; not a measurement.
{"formula": "CaCuMg30O32", "space_group": "P4/mmm", "property": "magnetic ground state among collinear orders", "method": {"name": "r²SCAN+U (U = 3 eV on Cu)", "program": "dft", "known_error": "It can choose the wrong order, or give one to a crystal that really has none, and on three antiferromagnets of divalent Cu in our tests, r²SCAN with a U made the strongest coupling 1.3 to 1.9 times the measured one. Its competing phases and elements may have used any of our builds. Put on one zero, their energies agreed within 0.13 meV per atom in nine of ten, but about one magnetic run in fifty ended in another state."}, "notes": ["The moments are spins alone, and a site's is that within a sphere whose radius is about 0.4 of its atom's shortest bond.", "A label such as O1 counts that element's sites, in the structure's order.", "In our tests on ten oxides and oxychlorides of divalent Cu, the gap in r²SCAN with a U missed measured ones by 0.4 eV on average, and was from 1.0 too narrow to 0.4 too wide."], "caution": "Some of these results are doubtful; see the notes after them.", "structure": {"cell": {"a": 8.479, "c": 8.413}, "sites": [["Ca", "1a", 0, 0, 0], ["Cu", "1b", 0, 0, 0.5], ["Mg", "1c", 0.5, 0.5, 0], ["Mg", "1d", 0.5, 0.5, 0.5], ["Mg", "2e", 0, 0.5, 0.5], ["Mg", "2f", 0, 0.5, 0], ["Mg", "4j", 0.253, 0.253, 0], ["Mg", "4k", 0.2497, 0.2497, 0.5], ["Mg", "8s", 0.2542, 0, 0.2543], ["Mg", "8t", 0.2504, 0.5, 0.2506], ["O", "2g", 0, 0, 0.2671], ["O", "2h", 0.5, 0.5, 0.2502], ["O", "4i", 0, 0.5, 0.251], ["O", "4l", 0.2617, 0, 0], ["O", "4m", 0.2586, 0, 0.5], ["O", "4n", 0.2521, 0.5, 0], ["O", "4o", 0.2512, 0.5, 0.5], ["O", "8r", 0.2495, 0.2495, 0.25]], "relaxed_in": "r²SCAN+U (U = 3 eV on Cu)", "starting_structure": "a calculated one from the Materials Project"}, "values": {"magnetic_order": "antiferromagnetic", "kind_of_order_is_decided_in_this_method": true, "net_moment_μB_per_formula_unit": 0.0, "site_moments_μB": {"Cu": [0.71, -0.71], "O1": [0.07, -0.07]}, "list_of_orders": [{"order": "the ground state's order (spins opposed in all of the Cu–Cu pairs at 8.41 Å and none at 8.48 Å)", "energy_meV_per_magnetic_atom": -1.6}, {"order": "spins opposed in all of the Cu–Cu pairs at 8.41 Å and half at 8.48 Å", "energy_meV_per_magnetic_atom": -1.6}, {"order": "spins opposed in all of the Cu–Cu pairs at 8.41 Å and all at 8.48 Å", "energy_meV_per_magnetic_atom": -1.6}, {"order": "parallel spins", "energy_meV_per_magnetic_atom": 0}]}, "ground_state": {"method": "r²SCAN+U", "program": "dft", "energy_above_hull_meV_per_atom": 20}, "notes_on_the_results": {"notes": ["By their coarse meshes of k-points, the list's energies can be several meV off.", "Spins are opposed in all of the Cu–Cu pairs at 8.41 Å and in none at 8.48 Å. The spins form alternating (001) layers, 8.4 Å apart. With its spins parallel, the net moment is 1.00 μB per formula unit, which counts the spin outside the spheres too. The spins lie 8.4 Å or more apart and hardly couple, so they would be paramagnetic at all but the lowest temperatures.", "This is the lowest state found from seven collinear starts. The list's distances and energies, per Cu, are from rougher runs with fewer k-points, on the structure relaxed from parallel spins. With the full k-points, and relaxed only where that promised a gain, this state lies 1.6 meV per Cu below parallel spins. Relaxing this order promised next to no gain, so its structure is the one to which the parallel start relaxed. The list leaves out further states, from 0.0 up.", "The electrons with a U may settle in several states, and this is the lowest that a search found in this cell."]}}